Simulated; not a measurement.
{"formula": "LiAlSi2O6", "space_group": "C2/c", "property": "the elastic constants, and the bulk, shear and Young's moduli, in a hybrid", "method": {"name": "small strains in a hybrid, starting from the crystal as relaxed in r²SCANh", "program": "dft", "run_in": "r²SCANh", "as_run": ["The DFT code strained the relaxed crystal in r²SCANh. Its stresses are corrected for a coarse k-mesh by runs of r²SCAN."], "in_general": "The crystal is strained slightly along each independent direction, in the hybrid that relaxed it and its own magnetic order. Each cell's atoms are relaxed on a coarse k-mesh, and r²SCAN's change of stress on a fine one corrects for that, except in a magnetic or correlated insulator, or where a strain nearly closes r²SCAN's gap. The moduli are Hill's means at 0 K. The DFT code relaxes the crystal and each strained cell's atoms, and gives the stresses. Our own scripts combine them and fit the constants."}, "notes": ["The DFT code strained the relaxed crystal in r²SCANh. Its stresses are corrected for a coarse k-mesh by runs of r²SCAN."], "values": {"bulk_modulus_in_GPa": 150, "shear_modulus_in_GPa": 87, "Young's_modulus_in_GPa": 219}, "structure": {"cell": {"a": 9.472, "b": 8.365, "c": 5.208, "beta": 110.41}, "sites": [["Li", "4e", 0, 0.2284, 0.25], ["Al", "4e", 0, 0.5928, 0.25], ["Si", "8f", 0.2062, 0.0937, 0.7417], ["O", "8f", 0.1095, 0.4171, 0.1416], ["O", "8f", 0.1349, 0.2674, 0.7001], ["O", "8f", 0.1441, 0.016, 0.4366]], "relaxed_in": "r²SCANh", "starting_structure": "a measured one from the Crystallography Open Database"}, "notes_on_the_results": {"notes": ["Elastic constants in GPa (atoms relaxed under strains of about 1%, x along a and y in the plane of a and b): C₁₁ = 234, C₁₂ = 99.9, C₁₃ = 109, C₂₂ = 235, C₂₃ = 93.2, C₃₃ = 293, C₄₄ = 106, C₅₅ = 106, C₆₆ = 85.7, C₁₅ = 34.3, C₂₅ = 1.7, C₃₅ = −16.4, C₄₆ = 2.2.", "A polycrystal, by Hill's mean: bulk modulus 150 GPa, shear modulus 87.1 GPa, Young's modulus 219 GPa, Poisson's ratio 0.26.", "Held at the hybrid's lattice and not its own, and with its atoms relaxed, r²SCAN gives a bulk modulus of 152 GPa and a shear modulus of 86.7 GPa."]}, "run_times": {"this_calculation": ["r²SCAN relaxation in a fixed cell for the elastic constants, 9 runs (20 atoms, 96 k-points): from 21 s (9 steps) to 70 s (8 steps) on 16 vCPUs, summing to 5.7 min.", "r²SCANh relaxation in a fixed cell for the elastic constants, 8 runs (20 atoms, 18 k-points): from 64 s (5 steps) to 2.7 min (6 steps) on 16 vCPUs, summing to 13 min.", "r²SCAN single point for the elastic constants, 12 runs (20 atoms): from 5 s (18 k-points) to 12 s (96 k-points) on 4 vCPUs, summing to 88 s.", "r²SCAN single point for the elastic constants, 4 runs (20 atoms, 96 k-points): 4 to 6 s each on 16 vCPUs, summing to 21 s.", "Together these used 5.2 vCPU-hours."]}}